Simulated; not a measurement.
{"formula": "Bi2Mo3O12", "space_group": "P2_1/c", "property": "the band gap in LAK, TASK, mTASK or HLE17, semilocal stand-ins for a hybrid", "method": {"name": "a meta-GGA made for gaps, starting from the crystal as relaxed in r²SCAN", "program": "VASP 6.6.1", "settings": {"functional": "mTASK"}, "run_in": "mTASK", "in_general": "Each meta-GGA is self-consistent on the ground state's structure and magnetic order, without spin–orbit coupling. Against measured gaps, our mean signed errors for s–p semiconductors and for insulators over 4.5 eV were: TASK +0.1 and −0.5 eV, mTASK +0.4 and +0.5, LAK −0.2 and −2.4, HLE17 −0.3 and −1.7, and r²SCAN −0.6 and −2.5. All were low for oxides with empty d shells, and TASK averaged −0.7 in oxides and fluorides. VASP gives the levels, and our own scripts find the band edges. Any check in GPAW calls Libxc through a wrapper of our own for LAK and HLE17, and makes some of its PAW files afresh.", "caveats": ["With Tl, Pb or Bi, mTASK's gaps lay 1.0 eV over the measured ones on average in our six tests, partly for want of spin–orbit coupling."]}, "notes": ["With Tl, Pb or Bi, mTASK's gaps lay 1.0 eV over the measured ones on average in our six tests, partly for want of spin–orbit coupling."], "values": {"band_gap_in_mTASK_in_eV": 3.42, "excess_of_the_least_direct_gap_over_the_band_gap_in_mTASK_in_eV": 0.03}, "structure": {"cell": {"a": 7.709, "b": 11.463, "c": 11.951, "beta": 114.61}, "sites": [["Bi", "4e", 0.09, 0.1294, 0.4181], ["Bi", "4e", 0.2634, 0.6329, 0.7562], ["Mo", "4e", 0.0435, 0.6139, 0.4191], ["Mo", "4e", 0.2601, 0.1321, 0.8006], ["Mo", "4e", 0.4241, 0.6501, 0.1073], ["O", "4e", 0.0444, 0.2087, 0.8007], ["O", "4e", 0.0606, 0.0542, 0.2394], ["O", "4e", 0.1276, 0.2108, 0.0783], ["O", "4e", 0.1345, 0.5493, 0.5777], ["O", "4e", 0.1564, 0.0584, 0.6603], ["O", "4e", 0.2219, 0.6962, 0.1489], ["O", "4e", 0.2319, 0.7043, 0.4328], ["O", "4e", 0.2962, 0.5606, 0.9791], ["O", "4e", 0.3035, 0.0289, 0.9111], ["O", "4e", 0.3754, 0.2069, 0.4284], ["O", "4e", 0.4568, 0.0503, 0.2799], ["O", "4e", 0.4881, 0.185, 0.7973]], "relaxed_in": "r²SCAN", "starting_structure": "a calculated one from the Materials Project"}, "notes_on_the_results": {"notes": ["Band gap in mTASK, by VASP, on the structure that r²SCAN gave: 3.42 eV, indirect, from a point near k = (0.17, 0, 0.33) to Γ. At their nearest, the two edges' k-points lie 0.29 Å⁻¹ apart. The least direct gap is 3.46 eV, at a point near k = (0.12, 0.06, 0.3). Here k is in the reciprocal axes of the conventional cell.", "Band gap in r²SCAN itself, by our DFT code in the ground state: 2.90 eV, indirect, from a point near k = (0.17, 0, 0.33) to a point near k = (0.03, 0, 0.11)."]}, "run_times": {"this_calculation": ["VASP, mTASK ground state and band-edge search (68 atoms, 12 k-points): 2.8 h on 16 vCPUs (AMD EPYC)."]}}